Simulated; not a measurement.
{"material": "amorphous Hf₆₂Al₂₇La₁₁ oxide", "nominal_atomic_percent": {"Al": 9.61, "Hf": 22.06, "La": 3.91, "O": 64.41}, "how_its_cells_were_made": "The learned potential PET-MAD-S 1.6 cooled 6 melts of about 103 atoms (starting temperature 4200 to 4400 K) at 93 to 96 K/ps, with its pressure corrected to DFT's, to 45% of their starting temperature, and then to 300 K in a few ps. VASP, in r²SCAN+rVV10 without spin, then relaxed each glass's atoms and volume at 0 K. Springs kept the hot anions from pairing. So fast a quench leaves more disorder than a real glass has, and the composition may really crystallise or unmix.", "cell": "Number 2 of 6. One cell's values scatter about the glass's.", "atoms_in_the_cell": {"Al": 10, "Hf": 22, "La": 4, "O": 65}, "structure": {"method": "A learned potential's quench, last relaxed in r²SCAN+rVV10 by our DFT code.", "cubic_cell_side_angstrom": 10.791, "positions_angstrom": {"Al": [[2.18, 10.72, 9.86], [4.37, 1.64, 5.65], [10.41, 0.87, 8.76], [2.5, 3.77, 4.13], [1.58, 8.05, 2.38], [7.07, 10.54, 9.14], [2.84, 2.22, 8.1], [10.72, 10.55, 3.47], [4.47, 0.95, 0.04], [4.25, 7.67, 2.6]], "Hf": [[0.48, 3.95, 9.09], [2.29, 10.06, 6.3], [5.42, 9.08, 5.47], [6.67, 10.78, 1.86], [0.74, 2.64, 1.91], [2.13, 5.47, 0.77], [6.45, 6.93, 8.11], [5.95, 5.86, 4.55], [7.69, 0.34, 4.78], [0.88, 6.4, 5.67], [3.12, 0.31, 3.13], [8.36, 3.26, 10.68], [6.78, 2.78, 7.23], [1.82, 7.74, 8.47], [8.84, 5.15, 6.53], [4.9, 8.66, 10.36], [3.59, 4.83, 6.85], [5.41, 4.48, 9.96], [10.09, 6.71, 10.41], [9.53, 10.77, 0.58], [8.48, 3.22, 3.47], [6.72, 6.5, 1.4]], "La": [[0.1, 2.45, 5.97], [9.42, 8.94, 7.05], [9.44, 7.66, 3.15], [4.92, 3.46, 2.25]], "O": [[1.39, 0.0, 4.44], [5.17, 2.6, 10.79], [4.11, 10.73, 4.97], [7.39, 6.76, 3.35], [10.73, 4.91, 7.32], [9.16, 1.72, 4.66], [6.82, 4.54, 0.78], [4.76, 7.64, 4.26], [3.85, 8.94, 6.71], [4.74, 0.79, 1.89], [2.75, 1.25, 6.61], [4.5, 2.87, 7.1], [3.91, 4.87, 0.32], [5.54, 8.34, 1.47], [5.94, 10.61, 10.58], [1.23, 5.96, 9.69], [8.85, 10.43, 9.34], [2.91, 7.15, 1.58], [7.26, 1.51, 3.0], [3.47, 7.67, 9.52], [8.01, 1.29, 0.55], [7.09, 3.72, 9.08], [3.27, 1.3, 9.52], [9.38, 9.83, 4.39], [6.74, 4.13, 3.61], [3.04, 9.12, 2.89], [8.32, 9.61, 1.58], [9.47, 4.47, 4.69], [2.39, 4.29, 2.45], [2.18, 1.31, 1.7], [1.13, 3.7, 0.22], [6.34, 8.87, 8.81], [8.57, 7.06, 0.86], [5.02, 5.43, 8.16], [1.11, 7.12, 3.87], [0.31, 9.3, 2.25], [8.35, 6.62, 8.06], [6.42, 9.93, 3.71], [0.43, 6.81, 1.29], [10.31, 0.98, 2.21], [6.2, 1.65, 5.56], [5.98, 6.65, 10.21], [10.66, 8.09, 9.09], [10.41, 0.25, 7.1], [9.43, 3.48, 1.72], [6.7, 1.12, 8.22], [0.49, 0.18, 10.24], [6.84, 4.83, 6.25], [6.2, 7.3, 6.19], [8.72, 3.11, 6.97], [9.56, 4.84, 10.01], [3.61, 2.32, 4.14], [5.09, 5.94, 2.52], [1.82, 4.48, 5.58], [2.54, 3.95, 8.36], [0.98, 2.09, 8.3], [9.76, 2.34, 9.59], [1.0, 8.37, 6.49], [3.48, 10.06, 0.06], [0.96, 2.81, 3.84], [7.23, 9.83, 6.25], [2.02, 9.83, 8.37], [2.45, 6.46, 7.05], [9.69, 6.9, 5.65], [4.2, 4.79, 4.88]]}}, "density": {"method": "The volume that VASP's r²SCAN+rVV10 gave after the learned potential's quench.", "known_error": "It was 4% from the measured density (root mean square) in 45 oxide glasses and dense films.", "g_per_cm3": 7.65}, "thermal_conductivity": {"method": "Calculated by the harmonic theory of Allen and Feldman, in r²SCAN+rVV10 without spin, by our plane-wave PAW DFT code. That relaxed the cell's atoms again at its volume, to 0.003 eV/Å, and found its force constants by perturbation theory, at 500 eV and Γ. They were interpolated to 4×4×4 wavevectors, with the long-ranged forces of the Born charges. A mode's diffusivity sums its couplings to the others by the heat flux, and we gave that sum's delta function a Gaussian's standard deviation of 1.2 meV, which is four spacings of the lower half of the modes. The modes have Bose–Einstein statistics, and the structure is frozen at every temperature. Anharmonicity, the long free paths of sound waves, any electrons' heat and a film's interfaces are left out.", "known_error": "It usually reads low, and it failed its check on films. For about 55 bulk oxide glasses at room temperature, it gave a median 0.8 of the measured value, and 0.65 to 1.1 for eight in ten. About a quarter of those were measured as diffusivities, which we multiplied by our own heat capacities. For 19 oxide and nitride films the median was 0.8 too, but that range was 0.5 to 1.6, and it predicted the changes between one laboratory's films no better than assuming none. In–Zn and In–Ga–Zn oxides read 0.45 to 0.75, and no oxide of Hf or Zr could be checked. Other temperatures are nearly unchecked, and the cold values can be much lower still, as Si₃N₄'s was at 100 K.", "at_300_k_w_per_m_k": 0.814, "along_x_y_and_z_at_300_k_w_per_m_k": [0.819, 0.802, 0.821], "by_temperature_w_per_m_k": {"100 K": 0.381, "150 K": 0.539, "200 K": 0.66, "250 K": 0.75, "300 K": 0.814, "400 K": 0.896, "500 K": 0.942, "600 K": 0.969}}, "dielectric_response": {"method": "Perturbation theory in r²SCAN+rVV10 by our DFT code, on a shifted 2×2×2 mesh, with the ions' part from the harmonic modes at Γ. One soft mode can dominate that part in a cell.", "known_error": "These weren't themselves checked against measurements. In 356 oxide cells both constants were a median 2% above those of a method in VASP, whose static constant erred by about 25% against measured oxides. That one was 1.6 to 1.8 times too high for five of nine films with much La or Zr, and only 0.4 to 0.6 of the four highest measured constants, those of Nb₂O₅, SrTa₂O₆, LaLuO₃ and a bismuth borate.", "electronic_dielectric_constant": 3.96, "static_dielectric_constant": 17.0, "mean_born_charges_e": {"Al": 3.0, "Hf": 4.85, "La": 4.2, "O": -2.36}}, "run_times": ["r²SCAN+rVV10 relaxation, perturbation theory with a field and Allen–Feldman sums in our DFT code (101 atoms): 682 s on 16 vCPUs (AMD EPYC)."]}